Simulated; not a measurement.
{"formula": "MgV2Pd9", "space_group": "P4/mmm", "property": "magnetic ground state among collinear orders", "method": {"name": "r²SCAN", "program": "dft", "known_error": "On metals of V to Ni other than oxides and halides in our tests, it told rightly whether a magnet has a net moment or is an antiferromagnet in 82 of 96, made strong magnets' net moments 14% too large on average, and gave moments to 13 of 22 that have no magnetic order. Its competing phases and elements may have used any of our builds. Put on one zero, their energies agreed within 0.13 meV per atom in nine of ten, but about one magnetic run in fifty ended in another state."}, "notes": ["The moments are spins alone, and a site's is that within a sphere whose radius is about 0.4 of its atom's shortest bond.", "Plain r²SCAN's moments in the antiferromagnetic metals that we tested were about right where the measured ones are large, but 1 to 2 μB too high where those are about 2 μB or less. Plain r²SCAN also gives moments, small or large, to many metals that have no magnetic order."], "caution": "Some of these results are doubtful; see the notes after them.", "structure": {"cell": {"a": 3.876, "c": 11.778}, "sites": [["Mg", "1a", 0, 0, 0], ["V", "2g", 0, 0, 0.3294], ["Pd", "1c", 0.5, 0.5, 0], ["Pd", "2e", 0, 0.5, 0.5], ["Pd", "2h", 0.5, 0.5, 0.337], ["Pd", "4i", 0, 0.5, 0.1739]], "relaxed_in": "r²SCAN", "starting_structure": "a calculated one from the Alexandria database"}, "values": {"magnetic_order": "antiferromagnetic", "kind_of_order_is_decided_in_this_method": true, "net_moment_μB_per_formula_unit": 0.0, "site_moments_μB": {"V": [1.64, -1.64]}, "list_of_orders": [{"order": "the ground state's order (spins opposed in all of the V–V pairs at 3.88 Å, all at 4.02 Å and none at 7.76 Å)", "energy_meV_per_magnetic_atom": -53}, {"order": "spins opposed in all of the V–V pairs at 3.88 Å, all at 4.02 Å and all at 7.76 Å", "energy_meV_per_magnetic_atom": -52}, {"order": "spins opposed in all of the V–V pairs at 3.88 Å, none at 4.02 Å and all at 7.76 Å", "energy_meV_per_magnetic_atom": -45}, {"order": "spins opposed in all of the V–V pairs at 3.88 Å, none at 4.02 Å and none at 7.76 Å", "energy_meV_per_magnetic_atom": -35}, {"order": "parallel spins", "energy_meV_per_magnetic_atom": 0}]}, "ground_state": {"method": "r²SCAN", "program": "dft", "energy_above_hull_meV_per_atom": 2}, "notes_on_the_results": {"notes": ["By their coarse meshes of k-points, the list's energies can be several meV off.", "Spins are opposed in all of the V–V pairs at 3.88 Å and in all at 4.02 Å. The spins form (111) layers 0.9 to 1.8 Å apart, two up and two down.", "This is the lowest state found from 13 collinear starts. The list's distances and energies, per V, are from rougher runs with fewer k-points, on the structure relaxed from parallel spins. With the full k-points, and relaxed only where that promised a gain, this state lies 58 meV per V below parallel spins. Relaxing this order promised next to no gain, so its structure is the one to which the parallel start relaxed. The list leaves out further states, from −26 up."]}}